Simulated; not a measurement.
{"material": "amorphous Ba₀.₆Ti₀.₄O₁.₄ on GaN", "family": "amorphous insulators on GaN and silicon carbide", "design": {"channel": "GaN", "host": "Ba", "guest": "Ti", "share": 0.4, "nitrogen": 0}, "what": "band alignment of amorphous Ba₀.₆Ti₀.₄O₁.₄ on GaN(0001)", "method": "The line-up is the mean of 10 stacks in r²SCAN, and the insulator's edges are the median of 6 vibrating cells in dielectric-dependent PBE0. All were quenched with the learned potential PET-MAD. The channel's edges are HSE06's, with spin–orbit coupling. The code is our DFT code, but for the channel's lattice and spin–orbit shift and the permittivity, which are VASP's. The interfaces are abrupt, with no interlayer. A stack has a gap if r²SCAN gives it over 0.3 eV at its one k-point. The others are averaged in, and the barriers are unsound if they are the majority. The optical permittivity is from r²SCAN in VASP.", "check_against_measurements": {"summary": "Barriers for holes were compared with 18 photoemission values from three groups, mostly of simple oxides on GaN. A change of insulator within one group's values was 0.63 eV off, against 1.03 eV for predicting no change, but among the metal oxides alone it was hardly better than predicting no change. Barriers for electrons failed the same check (1.6 eV off, no better than no change), and oxynitrides, the interface's own dipole and the other properties are unchecked.", "properties": {"barrier for holes": {"bar": "missed, with an error in a change of 0.63 eV, where 0.5 was allowed and predicting no change gives 1.03", "least_change_taken_as_resolved": "0.65 eV"}}, "failed": {"barrier for electrons": "an error in a change of 1.63 eV, against a bar of 0.50 and 1.60 for predicting no change"}}, "known_limit": "Against 12 measured cases on GaN and SiC, ten of this method's conduction edges were within about 0.8 eV, as often high as low. MgO's was about 3 eV too low, and that of an oxide of Al and Ti 1.5 eV too high. So a change in the barrier for electrons between insulators was no better than predicting none.", "caveats": ["By our own rule, a cell is partly crystallised if its cations' strongest Bragg peak is over half a perfect crystal's. Glassy ones have 0.15 to 0.4 of it, and some lie between.", "The hybrid's gaps of these glasses can miss those of real films by about 2 eV either way. Silica's is 9.9 eV against a measured 8.9 (Afanas'ev and Stesmans, 2000), and MgO's barriers on GaN are 2.3 eV for holes and 0.1 for electrons, against a measured 1.2 and 2.8 (Supardan and colleagues, 2019)."], "percent_of_stacks_with_a_gap": 100.0, "channel_gap_ev": 3.154, "values": {"electron_barrier_ev": 1.796, "hole_barrier_ev": 0.675, "insulator_gap_ev": 5.625, "density_g_cm3": 4.466, "optical_permittivity": 3.382}, "standard_errors_of_sampling": {"electron_barrier_ev": 0.176, "hole_barrier_ev": 0.154, "insulator_gap_ev": 0.136, "density_g_cm3": 0.046, "optical_permittivity": 0.027}, "partly_crystallised_but_counted_with_the_rest": {"stacks": "0 of 10", "cells_of_the_glass": "0 of 6"}, "definitions": "The barrier for holes is the channel's valence edge less the insulator's, and that for electrons is the insulator's conduction edge less the channel's. By our own rule, the glass's valence edge passes over one filled level for every 20 anions, which in oxides usually puts it 0.2 to 0.7 eV under the highest, and with nitrogen can put it further. Its conduction edge passes over up to as many empty levels that are spread over fewer than ten atoms.", "run_times": ["r²SCAN and HSE06 on the channel's crystal in our DFT code (4 atoms): 11 s on 16 vCPUs (Intel Xeon).", "melt, quench and vibrations of the glass with PET-MAD, 6 runs (96 atoms): 1,860 to 1,978 s each on 4 vCPUs (AMD EPYC).", "r²SCAN relaxation of the glass in our DFT code, 6 runs (96 atoms): 281 to 970 s each on 16 vCPUs (AMD EPYC, Intel Xeon).", "levels of the glass in our DFT code, once with HSE06 and twice with dielectric-dependent PBE0, 6 runs (96 atoms): 340 to 769 s each on 16 vCPUs (AMD EPYC, Intel Xeon).", "melt and quench of the insulator on the channel with PET-MAD, 10 runs (278 atoms): 616 to 1,080 s each on 16 vCPUs (AMD EPYC, Intel Xeon).", "r²SCAN relaxation of the stack in our DFT code, 10 runs (368 atoms): 624 to 1,357 s each on 16 vCPUs (Intel Xeon)."]}